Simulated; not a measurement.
{"film": "amorphous In–Ga–Zn oxide (In:Ga:Zn = 3:1:2)", "defect": "an oxygen vacancy", "series": "Oxygen vacancies in amorphous In–Ga–Zn oxide (In:Ga:Zn = 3:1:2), from site to site", "method": "Plane-wave PAW DFT in our DFT code, at the one k-point (¼, ¼, ¼) and at the film's own fixed lattice. r²SCAN found the structures, with the middle of a smooth cutoff at 330 eV in the searches and then at 540 eV. HSE06, DD-PBE0 and HISS are single points at those structures, at 510 eV. DD-PBE0 has 1/ε∞ = 0.26 of exact exchange, by the film's calculated ε∞, and HISS is a double range-separated hybrid. An even number of electrons was relaxed without spin, and then tested for a lower magnetic state in r²SCAN, but in the hybrids only at saddles with a narrow gap. \"HSE06, relaxed\" is no single point, but has each structure converged again in HSE06. At each charge DFT relaxed starting structures about the site, and for a full shell that stayed there a learned potential proposed more. The lowest form at the site was taken, which needn't be the lowest in the cell. Where hops were searched, it then settled, step by step, into any lower minimum that it reaches with its electrons kept, either over less than 0.2 eV or, if that minimum is no hop away, by a way no higher than its lowest hop. Values are for the settled form unless they say otherwise. A vacancy lies at that O site of the perfect film which is left over when all O are matched to those by the least movement, so it can move while trapped electrons stay on some of the same metals. An ionised one often settles at another site, and its main level then includes that move. Annealing, which wasn't done, would let an ionised one find lower sites and the glass close up further about it, and so raise its levels. A formation energy has the Fermi level at the conduction edge, counts O from ½O₂ and H from ½H₂ at rest, and has Kumagai and Oba's correction for a charge's images. A level (q/q′) is the Fermi level at which those charges tie. Levels are counted from the same method's conduction edge in the perfect cell, with its atoms at rest, so a negative one is in the gap and a positive one in the band. That edge is at Γ, from a 2×2×2 mesh. Electrons that spread over more than a quarter of the atoms are the band's, and give no value. Atoms' shares and charges, lengths and harmonic wavenumbers are r²SCAN's. A free energy adds the ideal gas and three modes for each atom that comes or goes, and no other change in the film's vibrations or edges. To see whether the glass itself had relaxed, each full shell's form was undone, with any missing O put back in the best of up to 25 holes. A form one hop away wasn't, and may include such a gain. It's the end of one of the lowest few hops, and others may end lower. In, Ga and Zn count as bonded to O within 2.65, 2.35 and 2.5 Å, and to H within 2.45, 2.2 and 2.25. A bond to O is broken or made if it passes that by 0.15 Å on both sides. Coordinates are in Å from the O, the vacant site, the H or the middle of two H.", "film's_making": "The film is modelled by 7 cubic, periodic and stoichiometric cells of 168 atoms, with no surface and no hydrogen of their own. A learned potential cooled each from a melt, at 10 K/ps from 1,900 to 700 K, at no pressure. 1 more of this film's cells was dropped for beginning to crystallise. r²SCAN relaxed the cells to zero pressure, though a cube keeps a shear stress of about 1 GPa, and aged them: it put a vacancy (neutral, and +2) or a proton at each O, or a hydride beside each metal atom, relaxed, undid that and relaxed again, and kept any form that was over 0.04 eV lower with no O–O or metal–metal bond. A wider search can still find lower ones. A sputtered or ALD film isn't made so, and its structure may differ.", "known_errors": "At 34 sites r²SCAN's search was repeated with twice the effort and another seed. Of their 60 forms, 49 kept their energy within 0.05 eV. Seven came out lower, by up to 0.4 eV (about 30% of r²SCAN's gap), and four higher, by up to 0.75. Forms in five compositions were relaxed again in cells eight times as large, in r²SCAN at the lower cutoff and with no new search. Some bare vacancies then gave their electrons to the band, and fell by 0.4 to 1.5 eV (30% of r²SCAN's gap or more), so the small cell can hold forms that a film wouldn't. They were all three neutral ones whose filled level lay within 0.3 eV of the conduction edge, three of 13 from there to 0.7, and seven of nine at +1 within 0.6, but none of 13 deeper forms. With electrons kept at the defect, 39 levels moved by 0.05 eV (root mean square; 4% of that gap), and 81 formation energies by 0.06, but 20 others, in which more than five atoms move over 0.5 Å, by 0.18 (15%). At the same structures, 16 r²SCAN levels differed in VASP by 0.04 eV, and 40 formation energies by 0.07 (root mean squares; 3 and 5% of the gap). From each method's conduction edge, 29 levels lay on average 0.57 eV higher in r²SCAN than in the RPA with G₀W₀'s edge, and 0.40 higher in HSE06 (19 and 14% of G₀W₀'s gap). DD-PBE0's and HISS's differed from the RPA's by 2 and 5% of it (root mean squares), though their gaps are 17% wider. Where the ionised vacancy barely stays at its site, how far it settles depends on the search. ", "lab_check": "We found no measured thermodynamic level or formation energy of this defect in an amorphous film, so those and their trends with composition are unchecked. In crystalline ZnO, each method makes the vacancy deep, with no stable +1 charge, as is observed. Its filled level's depth there was 32% (1.0 eV) less than its absorption peak's energy in HSE06, which misses our bar of 0.8 eV, and 9 to 11% less in DD-PBE0 and HISS. With no bar set, 53 neutral vacancies' filled levels in amorphous InGaZnO₄ were compared with the mean optical depths of states in two sorts of transistor, which were put down to vacancies only by comparison with DFT. On average HSE06's were 17 and 31% too shallow, DD-PBE0's 36 and 13% too deep, and HISS's within 15%. HSE06's gap of amorphous InGaZnO₄ is 21% under measured ones, and DD-PBE0's and HISS's are 8 to 9% over.", "cell": {"atoms": "In36 Ga12 Zn24 O96", "side_Å": 13.04, "film's_density_g/cm³": 6.19}, "site": "cell 3, site 82 (In3), an O that was chosen at random, apart from its cell's others", "that_O_in_the_perfect_film": {"its_metals_(and_how_many_O_each_has)": "In at 2.03 Å (5 O), In at 2.05 Å (6 O), In at 2.08 Å (6 O)", "Bader_charge_e": -1.27, "electron's_potential_energy_over_the_mean_at_O_eV": 0.18, "atoms_within_3.5_Å_xyz": "O 0.00 0.00 0.00; In -0.83 -0.60 1.76; In 1.56 -0.78 -1.08; In -1.16 1.21 -1.23; O -2.35 1.27 0.62; O 0.57 0.23 -2.80; O 0.21 -2.34 -1.92; O -0.23 -2.88 0.96; O 2.64 -1.60 0.66; O 0.19 2.76 -1.53; O 3.04 0.73 -0.91; O -0.83 1.07 3.03; O -2.35 -0.16 -2.43"}, "cell's_gap_eV": {"r²SCAN": 1.14, "HSE06": 2.22, "DD-PBE0": 3.0, "HISS": 3.11, "HSE06, relaxed": 2.29}, "calculated_static_permittivity_in_the_correction": 13.9, "charges": [{"charge": "+2", "starting_structures": "28, of which 1 went to another place or bonding", "has_settled_at_another_O_site": {"its_metals_(and_how_many_O_each_has)": "In at 2.05 Å (6 O), In at 2.11 Å (5 O), In at 2.20 Å (6 O)", "Bader_charge_e": -1.28, "electron's_potential_energy_over_the_mean_at_O_eV": -0.0}, "from_the_chosen_site_Å": 2.74, "film's_change": {"furthest_move": "O by 2.57 Å", "move_over_0.5_Å": "3 O, 1 Zn and 1 In", "bonds_broken": "5 In–O and 1 Zn–O", "bonds_made": "2 In–O and 1 Zn–O"}, "atoms_within_3.5_Å_xyz": "O -1.54 0.16 0.90; In 0.07 1.40 1.58; In -1.88 0.28 -1.10; O 2.17 -1.17 -0.67; O 1.22 -0.21 2.24; O -0.35 1.24 -2.24; In 1.33 -0.09 -2.22; In 1.55 -1.95 1.12; O 1.67 2.45 0.56; O -2.14 -2.01 -1.23; O -0.08 -1.39 -3.17; O -0.10 -3.14 1.54", "formation_energy_eV": {"r²SCAN": 3.27, "HSE06": 3.32, "DD-PBE0": 4.03, "HISS": 4.28, "HSE06, relaxed": 3.4}, "of_which_the_images'_correction_in_r²SCAN_eV": 0.38, "a_lower_form_one_hop_away": {"hop": "the vacancy moves", "barrier_in_r²SCAN_eV": 0.39, "formation_energy_eV": {"r²SCAN": 3.02, "HSE06": 3.2, "DD-PBE0": 3.93, "HISS": 4.38, "HSE06, relaxed": 3.25}}, "formation_energy_at_the_chosen_site,_before_it_settles_eV": {"r²SCAN": 4.19, "HSE06": 4.42, "DD-PBE0": 5.13, "HISS": 5.52, "HSE06, relaxed": 4.44}}, {"charge": "+1", "starting_structures": "3", "trapped_electrons": {"of_the_highest_filled_level": "In with 5 O has 19% (and gains 0.34 e), In with 5 O has 13% (and gains 0.24 e), In with 5 O has 7% (and gains 0.14 e)", "closest_of_those_metals": "In–In at 3.40 Å, against 3.37 in the perfect film"}, "film's_change": {"furthest_move": "O by 0.23 Å"}, "trapped_electrons'_Kohn–Sham_level_eV": {"r²SCAN": -0.72, "HSE06": -1.25, "DD-PBE0": -1.97, "HISS": -1.78, "HSE06, relaxed": -1.29}, "formation_energy_eV": {"r²SCAN": 3.98, "HSE06": 4.08, "DD-PBE0": 4.47, "HISS": 4.95, "HSE06, relaxed": 4.12}, "of_which_the_images'_correction_in_r²SCAN_eV": 0.12}, {"charge": "0", "starting_structures": "27", "trapped_electrons": {"of_the_highest_filled_level": "In with 5 O has 18% (and gains 0.57 e), In with 5 O has 14% (and gains 0.45 e), In with 5 O has 6% (and gains 0.19 e)", "closest_of_those_metals": "In–In at 3.15 Å, against 3.71 in the perfect film"}, "film's_change": {"furthest_move": "In by 0.29 Å"}, "atoms_within_3.5_Å_xyz": "In -0.68 -0.56 1.54; In 1.37 -0.75 -0.85; In -1.14 1.20 -1.30; O -2.27 1.27 0.53; O 0.49 0.25 -2.69; O 0.15 -2.32 -1.89; O -0.18 -2.96 0.93; O 2.92 0.75 -0.83; O 0.21 2.75 -1.47; O 2.63 -1.60 0.73; O -0.82 1.05 2.93; O -2.38 -0.16 -2.43", "trapped_electrons'_Kohn–Sham_level_eV": {"r²SCAN": -0.73, "HSE06": -1.3, "DD-PBE0": -2.02, "HISS": -1.81, "HSE06, relaxed": -1.4}, "formation_energy_eV": {"r²SCAN": 3.59, "HSE06": 3.39, "DD-PBE0": 3.43, "HISS": 3.87, "HSE06, relaxed": 3.39}, "a_lower_form_one_hop_away": {"hop": "the vacancy moves", "barrier_in_r²SCAN_eV": 1.28, "formation_energy_eV": {"r²SCAN": 3.21, "HSE06": 2.93, "DD-PBE0": 2.96, "HISS": 3.25, "HSE06, relaxed": 2.93}}}], "level_(+2/0)_from_the_conduction_edge_eV": {"r²SCAN": 0.16, "HSE06": 0.04, "DD-PBE0": -0.3, "HISS": -0.2, "HSE06, relaxed": -0.01}, "that_level_with_the_lower_forms_one_hop_away_eV": {"r²SCAN": 0.1, "HSE06": -0.14, "DD-PBE0": -0.49, "HISS": -0.56, "HSE06, relaxed": -0.16}, "stable_charge_at_the_conduction_edge,_before_any_hop": {"r²SCAN": "+2", "HSE06": "+2", "DD-PBE0": "0", "HISS": "0", "HSE06, relaxed": "0"}, "those_methods_agree_on_it": false, "levels_with_every_charge_at_the_chosen_site_eV": {"(+2/0)": {"r²SCAN": -0.3, "HSE06": -0.51, "DD-PBE0": -0.85, "HISS": -0.82, "HSE06, relaxed": -0.53}, "(+2/+1)": {"r²SCAN": -0.21, "HSE06": -0.33, "DD-PBE0": -0.67, "HISS": -0.57, "HSE06, relaxed": -0.33}, "(+1/0)": {"r²SCAN": -0.39, "HSE06": -0.69, "DD-PBE0": -1.04, "HISS": -1.08, "HSE06, relaxed": -0.73}}, "correlation_energy_U_there,_the_second_electron's_level_less_the_first's_eV": {"r²SCAN": -0.17, "HSE06": -0.35, "DD-PBE0": -0.37, "HISS": -0.51, "HSE06, relaxed": -0.41}, "notes": ["In HSE06, the other charge is the stable one after that hop."], "note_on_the_runs": "A run of rough relaxations has up to four, with the time of all and the steps of the longest.", "run_times": ["rough r²SCAN relaxations of a search, in our DFT code, 33 runs (167 to 168 atoms): 52 to 740 s each on 8 vCPUs (AMD EPYC, Intel Xeon).", "relaxations with a learned potential, and not DFT, 2 runs (167 atoms): 4 to 5 s each on one shared H100.", "r²SCAN relaxation and single point, in our DFT code, 5 runs (167 to 168 atoms): 210 to 319 s each on 8 vCPUs (AMD EPYC).", "single points in HSE06, DD-PBE0, HISS, with the search for lower states, in our DFT code, 4 runs (167 to 168 atoms): 40 to 92 s each on one H200.", "HSE06 relaxation and single point, in our DFT code, 5 runs (167 to 168 atoms): 22 to 42 s each on one H200.", "single points in HSE06, DD-PBE0, HISS, with the search for lower states, in our DFT code (167 atoms): 63 s on one H100.", "the molecule O₂ in each method, in our DFT code (2 atoms): 46 s on one H200.", "r²SCAN force constants by finite differences, in our DFT code (168 atoms): 281 s on 8 vCPUs (AMD EPYC).", "single points in r²SCAN, HSE06, DD-PBE0, HISS, with the search for lower states, in our DFT code (168 atoms): 130 s on one H200.", "single points in HSE06, with the search for lower states, in our DFT code (168 atoms): 42 s on one H200."]}